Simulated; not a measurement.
{"formula": "YbPO4", "space_group": "I4_1/a", "property": "lattice thermal conductivity", "of": {"temperature_K": 600}, "method": {"name": "the phonons' Boltzmann equation with three-phonon, four-phonon and isotope scattering but none by spins, and wave-like tunnelling between branches, on forces from r²SCAN", "program": "The DFT code, phono3py 4.13 and FourPhonon 1.3, with our own scripts for the force constants", "known_error": "In our test of r²SCAN near 300 K on 44 crystals that are bonded in three dimensions, it lay typically 13% above single crystals' measured values and 50% above polycrystals', and one in ten was off by a factor of 2. None of those was a metal or a magnet, or held hydrogen."}, "notes": ["The crystal is taken as perfectly ordered, and any mixing of its elements on one kind of site, as in a solid solution, would usually lower the conductivity, and greatly if their masses differ widely.", "The conductivity is a mean over directions, for the perfect lattice as it is at 0 K, whether or not that survives to this temperature.", "The force constants were fitted to the forces in 118 randomly displaced supercells, with Born charges found by perturbation theory with PBEsol+U, on the crystal as relaxed in that, with a U of 5.4 eV on Yb.", "The forces are those of the ferromagnetic state that was calculated, at 0 K. Heat that the spins carry is left out, and so is their scattering of phonons. That scattering would lower the lattice's part, above all where the spins are disordered. In our test at 300 K, MnF₂, MnO and MnTe, and NiO and Fe₂O₃ with a U, came out at 0.7 to 1.4 times their measured conductivities, but Cr₂O₃ at 3.4 times.", "The strongest bonds set the cubic forces' share, which says little of a loosely held atom.", "The carriers' medians are weighted by the heat that each mode carries, and that of the free path needn't be the product of the other two. These medians follow whichever modes still carry the heat, so more scattering can raise them.", "Branches are counted from the lowest at each wavevector.", "The phonons' mesh has 810 wavevectors, and a listed mode's share of the heat is that of all its equivalent wavevectors together. The modes nearest Γ also stand for the longer waves that the mesh misses, so their shares, and those of the lowest frequencies, depend on the mesh.", "Tunnelling between branches is in the conductivity, and is left out of the shares of the heat and of the medians.", "The heat capacity and the diffusivity too are the vibrations' alone.", "Wavevectors q are in the reciprocal axes of the conventional cell.", "The values leave out spin–orbit coupling.", "The remaining notes are on the crystal's structure and ground state.", "A real form can lie above another if it is made at high pressure or temperature. DFT can also misrank two forms, as r²SCAN puts rutile above anatase, and hcp Co above bcc.", "r²SCAN binds trivalent Yb too weakly, by about 0.6 eV for each Yb atom beyond its usual error, and divalent YbCl₂ by 0.4, in our tests against measurement. It also puts Yb's filled 4f levels too high, which narrows the gap of a compound of divalent Yb or closes it.", "Beside the open 4f shell of trivalent Ce, Eu or Yb, the gap in r²SCAN usually opens at the 4f levels, and was 4 to 8 times too narrow in our tests on five oxides.", "With spin–orbit coupling a gap in r²SCAN is usually too narrow, so it needn't be nearer the real one than the gap without.", "r²SCAN can choose the wrong magnetic order, or give one to a crystal that really has none."], "caution": "Some of these results are doubtful; see the notes after them.", "structure": {"origin_choice": 2, "cell": {"a": 4.781, "c": 11.015}, "sites": [["Yb", "4a", 0, 0.25, 0.125], ["P", "4b", 0, 0.25, 0.625], ["O", "16f", 0.1278, 0.0076, 0.6998]], "relaxed_in": "r²SCAN", "starting_structure": "a calculated one from the Materials Project"}, "values": {"conductivity_W_per_m_K": 3.4, "conductivity_by_axis_W_per_m_K": {"a": 3.8, "b": 3.8, "c": 2.6}, "isotopically_pure_conductivity_W_per_m_K": 3.4, "conductivity_in_100_nm_grains_W_per_m_K": 2.8, "conductivity_by_axis_within_one_100_nm_grain_W_per_m_K": {"a": 3.1, "b": 3.1, "c": 2.1}, "frequency_below_which_heat_is_carried_in_100_nm_grains_cm-1": {"50%": 83, "90%": 459}, "percent_of_heat_by_the_lowest_three_branches_in_100_nm_grains": 61, "lattice_thermal_diffusivity_mm2_per_s": 1.0, "isochoric_heat_capacity_MJ_per_m3_K": 3.44, "heat_carriers": {"median_free_path_nm": 16, "median_speed_km_per_s": 3.0, "median_lifetime_ps": 4.9, "percent_of_heat_capacity_that_carries_half_the_heat": 0.69}, "frequency_below_which_heat_is_carried_cm-1": {"50%": 71, "90%": 342}, "percent_of_heat_by_frequency_cm-1": {"0 to 100": 66, "100 to 200": 13, "200 to 300": 8, "300 to 400": 4, "400 to 500": 3, "500 to 600": 1, "over 600": 4}, "percent_of_heat_by_branch": {"1": 24, "2": 19, "3": 26, "4": 2, "5": 4, "6": 2, "7 to 36": 22}, "modes_that_carry_the_most_heat": [{"branch": 3, "at": "q = (1/9, 0, 0)", "equivalent_wavevectors": 4, "frequency_cm-1": 51, "speed_km_per_s": 6.5, "lifetime_ps": 15, "percent_of_heat": 7.0}, {"branch": 3, "at": "q = (1/9, 0, 1/5)", "equivalent_wavevectors": 8, "frequency_cm-1": 61, "speed_km_per_s": 6.0, "lifetime_ps": 7.1, "percent_of_heat": 4.3}, {"branch": 1, "at": "q = (1/9, 0, 0)", "equivalent_wavevectors": 4, "frequency_cm-1": 27, "speed_km_per_s": 4.4, "lifetime_ps": 16, "percent_of_heat": 3.4}, {"branch": 1, "at": "q = (1/9, 0, 1/5)", "equivalent_wavevectors": 8, "frequency_cm-1": 32, "speed_km_per_s": 3.1, "lifetime_ps": 19, "percent_of_heat": 3.2}, {"branch": 3, "at": "q = (0, 0, 1/5)", "equivalent_wavevectors": 2, "frequency_cm-1": 35, "speed_km_per_s": 5.6, "lifetime_ps": 26, "percent_of_heat": 3.1}, {"branch": 2, "at": "q = (1/9, 0, 1/5)", "equivalent_wavevectors": 8, "frequency_cm-1": 36, "speed_km_per_s": 3.7, "lifetime_ps": 11, "percent_of_heat": 2.7}, {"branch": 1, "at": "q = (1/9, 1/9, 0)", "equivalent_wavevectors": 4, "frequency_cm-1": 36, "speed_km_per_s": 3.8, "lifetime_ps": 20, "percent_of_heat": 2.6}, {"branch": 3, "at": "q = (1/9, 1/9, 1/5)", "equivalent_wavevectors": 8, "frequency_cm-1": 78, "speed_km_per_s": 5.7, "lifetime_ps": 5.1, "percent_of_heat": 2.5}], "heat_capacity_weighted_anharmonic_linewidth_percent_of_frequency": 2.6, "cubic_forces_at_classical_thermal_displacements_percent_of_harmonic": 18, "four_phonon_percent_of_heat_carrying_phonons_scattering": 7, "tunnelling_percent_of_conductivity": 11}, "ground_state": {"method": "r²SCAN", "program": "dft", "energy_above_hull_meV_per_atom": 66, "magnetic_order": "ferromagnetic", "kind_of_order_is_decided_in_this_method": false}, "notes_on_the_results": {"notes": ["The conductivity would be 8% higher without four-phonon scattering, and 1% lower in the relaxation-time approximation.", "Our own correction for the longest sound waves, which phono3py's mesh samples poorly, gives 13% of the conductivity.", "The grains' walls are taken to scatter every phonon. The conductivity in grains includes 0.38 W/(m K) of tunnelling, which was calculated again with the walls' scattering added to the modes' widths. The values by axis within one grain include tunnelling.", "Tunnelling isn't calculated again for the mean values without four-phonon scattering and with one isotope of each element, but is held at 0.38 W/(m K).", "By the fitted force constants, the lowest optical mode at Γ is 116 cm⁻¹, moving the atoms mostly perpendicular to c, with 98% of its kinetic energy on Yb; and the lowest mode of the waves that double the cell, at the zone-boundary point q = (0, 0, 1), is 75 cm⁻¹, moving the atoms mostly perpendicular to c, with 85% of its kinetic energy on Yb and 11% on O. A mode can be low because its atoms are heavy, so these shares needn't show which atom is held most loosely.", "The fitted force constants give no imaginary phonon.", "Its harmonic spectrum, by frozen waves, isn't settled, since in the runs for the forces the crystal didn't keep the energy or the gap with which it relaxed. So its stability isn't known, and the same may have spoilt the numbers here.", "The remaining notes are on the crystal's structure and ground state.", "The crystal lies 66 meV per atom above another structure of this formula, a measured one (COD 9001660) in space group I4_1/amd.", "The magnetic order is undecided, since the lowest states are too close to rank with confidence.", "The gap depends on the order: in r²SCAN and on the same k-points, another state, with opposed spins and no net moment, has a gap that is 0.06 eV wider."]}, "run_times": {"this_property": ["Drawing of randomly displaced supercells: 1 s on 4 vCPUs (AMD EPYC).", "r²SCAN single point, 122 runs (spin-polarised): from 17 s (36 atoms, 16 k-points) to 5.0 min (60 atoms, 36 k-points) on 16 vCPUs, summing to 1.8 h.", "PBEsol+U single point, 5 runs (12 atoms, spin-polarised): from 8 s (36 k-points, light settings) to 52 s (288 k-points) on 4 vCPUs (Intel Xeon), summing to 1.9 min.", "PBEsol+U search for the lowest filling of the orbitals, 2 runs (12 atoms, 3×3×3 k-mesh, spin-polarised, light settings): 6 to 94 s each on 4 vCPUs (Intel Xeon).", "PBEsol+U relaxation (12 atoms, 75 k-points, spin-polarised, 6 steps): 85 s on 4 vCPUs (Intel Xeon).", "PBEsol+U single point with band energies (12 atoms, 288 k-points, bands at 82 k-points, spin-polarised): 14 s on 16 vCPUs (Intel Xeon).", "PBEsol+U single point with band energies, 2 runs (12 atoms, 288 k-points, spin-polarised): 54 s (bands at 30 k-points) and 62 s (bands at 34 k-points) on 4 vCPUs (Intel Xeon).", "PBEsol+U DFPT permittivity and Born charges with their ground state (12 atoms, 200 k-points, 480-point k-mesh for the field's response in a reduced basis, 800-point k-mesh for the sum of the electric susceptibility, spin-polarised): 7.5 min on 16 vCPUs (Intel Xeon).", "phono3py and FourPhonon, phonon Boltzmann transport with three-phonon scattering and randomly sampled four-phonon processes, after a fit of force constants to given forces (12 atoms, 810 three-phonon q-points): 3.3 min on 16 vCPUs (AMD EPYC).", "Together these used 32 vCPU-hours."]}}